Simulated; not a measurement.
{"formula": "Ca2MnIr3Ga4", "space_group": "P-4m2", "property": "Bader charges", "method": {"name": "r²SCAN, with Bader's analysis of the density", "program": "our DFT code", "known_error": "In our tests on over 100 crystals, our DFT code's and VASP's mean charges of an element differed by 0.01 e in the median, and by about 0.3 e at most, in perchlorates, where our DFT code's match a calculation with all the electrons."}, "notes": ["Sites are numbered by element in the order of the structure's list, and are given only where an element's atoms differ by 0.05 e or more.", "A Bader charge is not an oxidation state: in a salt it's usually smaller, and in an alloy it also counts how the atoms share the space.", "Our own script averages the atoms' charges, and gives any maximum of the density on a bond between two like atoms of a non-metal or metalloid to those atoms.", "Electrons between the atoms, as in an electride, count as an atom's unless the density has a maximum there.", "The values leave out spin–orbit coupling.", "The remaining notes are on the crystal's structure and ground state.", "r²SCAN can give a metal moments that are too large, or that the real one lacks, and can choose the wrong order."], "caution": "The crystal's structure or ground state is in some doubt; see the notes after the results.", "structure": {"cell": {"a": 4.069, "c": 10.99}, "sites": [["Ca", "2g", 0, 0.5, 0.2585], ["Mn", "1a", 0, 0, 0], ["Ir", "1b", 0.5, 0.5, 0], ["Ir", "2g", 0, 0.5, 0.6343], ["Ga", "1c", 0.5, 0.5, 0.5], ["Ga", "1d", 0, 0, 0.5], ["Ga", "2g", 0, 0.5, 0.8604]], "relaxed_in": "r²SCAN", "starting_structure": "a calculated one from the Alexandria database"}, "values": {"mean_charges_e": {"Ca": 1.43, "Mn": 0.56, "Ir": -1.48, "Ga": 0.26}, "charges_of_unlike_sites_e": {"Ir1": -1.38, "Ir2": -1.53, "Ga1": 0.54, "Ga2": 0.55, "Ga3": -0.03}, "mean_basin_volumes_Å3": {"Ca": 13.2, "Mn": 14.3, "Ir": 26.4, "Ga": 15.5}}, "ground_state": {"method": "r²SCAN", "program": "our DFT code", "energy_above_hull_meV_per_atom": 59, "magnetic_order": "antiferromagnetic"}, "notes_on_the_results": {"notes": ["The remaining notes are on the crystal's structure and ground state.", "In its magnetic order, a distortion strains the crystal by up to 0.6%, which is averaged out in the structure that is given."]}, "run_times": {"this_property": ["Our DFT code, r²SCAN single point with Bader charges (20 atoms, 280 k-points, spin-polarised): 1.8 min on 16 vCPUs (Intel Xeon)."]}}